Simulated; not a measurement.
{"material": "amorphous La₂Si₂O₇ on InAlAs₂", "family": "amorphous insulators on silicon, germanium and other cubic channels", "design": {"channel": "InAlAs2", "host": "Si", "guest": "La", "share": 0.5, "nitrogen": 0}, "what": "one cell of amorphous La₂Si₂O₇", "formula": "La18O63Si18", "method": "Quenched from the melt with the learned potential PET-MAD, which also gave the vibrations, and relaxed with its cell in r²SCAN (our DFT code). The gap with vibrations is from one snapshot, so its difference from the gap at rest is noisy. A gap is at Γ. It passes over one filled level for every 20 anions, and up to as many empty ones that are spread over fewer than ten atoms. The optical permittivity is from r²SCAN in VASP.", "check_against_measurements": {"summary": "This method failed its check, against internal photoemission from one group on 12 channels and photoemission from seven groups on silicon. Between channels, a change in the insulator's conduction edge over the channel's valence edge was 0.68 eV off (root mean square), where 0.5 was allowed and predicting no change gives 0.70. A change of insulator was 0.69 eV off for electrons, against 0.64, and 0.87 for holes, against 0.92. Without silica, both were about twice as far off as predicting no change. Against internal photoemission, the conduction edges of insulators other than silica lay 0.5 eV too low on silicon, on average, and 0.5 eV too high on germanium. Barriers for holes were 0.7 eV too high on average, and Al₂O₃'s and HfO₂'s on silicon 0.9 to 2.3 eV too high. Nine of the alloy channels weren't compared, SiGe among them. The channel's gap, which the barrier for electrons subtracts, is unchecked, as are the density, the permittivity and the bonds.", "properties": {}}, "caveats": ["By our own rule, a cell is partly crystallised if its cations' strongest Bragg peak is over half a perfect crystal's. Glassy ones have 0.15 to 0.4 of it, and some lie between.", "The hybrid's gaps of these glasses can miss those of real films by about 2 eV either way. Silica's is 9.9 eV against a measured 8.9 (Afanas'ev and Stesmans, 2000)."], "quench_ps": 13.8, "partly_crystallised": false, "density_g_cm3": 4.462, "optical_permittivity_zz": 3.217, "gap_ev": {"r2scan": 4.658, "hse06": 5.795, "dielectric_dependent_pbe0": 7.106, "dielectric_dependent_pbe0_with_vibrations": 6.799}, "cations": {"La": {"anions_around": 6.889, "median_bond_angstrom": 2.502}, "Si": {"anions_around": 4.0, "median_bond_angstrom": 1.63}}, "largest_force_left_ev_angstrom": 0.048, "structure_from_learned_potential": {"lattice_angstrom": [[11.426, 0.0, 0.0], [0.0, 11.426, 0.0], [0.0, 0.0, 11.426]], "sites_fractional": [["O", 0.1723, 0.0401, 0.7011], ["La", 0.0315, 0.7813, 0.1596], ["La", 0.1152, 0.0578, 0.3591], ["La", 0.2355, 0.6507, 0.8811], ["O", 0.104, 0.5044, 0.87], ["O", 0.2057, 0.4284, 0.6009], ["O", 0.9279, 0.7367, 0.8555], ["La", 0.06, 0.4595, 0.065], ["La", 0.6566, 0.6852, 0.1646], ["Si", 0.6493, 0.1007, 0.0007], ["O", 0.614, 0.9623, 0.987], ["O", 0.7158, 0.5388, 0.294], ["La", 0.4982, 0.0663, 0.2847], ["Si", 0.2888, 0.8558, 0.4501], ["O", 0.7557, 0.3192, 0.8042], ["O", 0.5952, 0.1698, 0.8833], ["O", 0.9939, 0.0792, 0.5677], ["O", 0.4086, 0.0005, 0.0874], ["Si", 0.1369, 0.9006, 0.6743], ["O", 0.8009, 0.348, 0.3696], ["Si", 0.509, 0.903, 0.0661], ["La", 0.0192, 0.4531, 0.6933], ["O", 0.7911, 0.1117, 0.9936], ["O", 0.4059, 0.6382, 0.7814], ["O", 0.9698, 0.6587, 0.6344], ["Si", 0.2736, 0.3134, 0.5516], ["O", 0.0966, 0.045, 0.9501], ["Si", 0.8385, 0.4677, 0.2963], ["O", 0.2028, 0.7934, 0.0354], ["La", 0.1455, 0.4863, 0.3757], ["O", 0.1592, 0.3399, 0.2235], ["O", 0.2826, 0.5336, 0.0541], ["Si", 0.8894, 0.2704, 0.4519], ["O", 0.5802, 0.7341, 0.5829], ["O", 0.5509, 0.8681, 0.1973], ["O", 0.0549, 0.237, 0.7336], ["O", 0.3599, 0.7447, 0.4998], ["La", 0.2836, 0.9526, 0.929], ["O", 0.8461, 0.5186, 0.8628], ["O", 0.3642, 0.2637, 0.6483], ["O", 0.4347, 0.4116, 0.932], ["O", 0.4947, 0.5386, 0.134], ["Si", 0.0962, 0.1483, 0.6333], ["O", 0.6094, 0.0542, 0.5269], ["O", 0.8853, 0.4082, 0.1764], ["O", 0.7821, 0.826, 0.4201], ["La", 0.4454, 0.4475, 0.7328], ["O", 0.9939, 0.8865, 0.6933], ["O", 0.7174, 0.6912, 0.9563], ["La", 0.9332, 0.1183, 0.8507], ["O", 0.9847, 0.3438, 0.5192], ["O", 0.0474, 0.0833, 0.1692], ["Si", 0.6398, 0.1938, 0.5203], ["O", 0.999, 0.2423, 0.0129], ["O", 0.1859, 0.1957, 0.5331], ["O", 0.7895, 0.7952, 0.6761], ["O", 0.9701, 0.9136, 0.3281], ["O", 0.4773, 0.5359, 0.5347], ["O", 0.5986, 0.2394, 0.6555], ["La", 0.4859, 0.4463, 0.3438], ["O", 0.7626, 0.024, 0.3029], ["O", 0.6272, 0.5258, 0.7782], ["O", 0.925, 0.6286, 0.0523], ["O", 0.3837, 0.3436, 0.1547], ["O", 0.8054, 0.4753, 0.6415], ["Si", 0.8288, 0.8985, 0.3042], ["Si", 0.4863, 0.6738, 0.4948], ["Si", 0.2701, 0.2599, 0.1843], ["Si", 0.9215, 0.7615, 0.7159], ["O", 0.3186, 0.5565, 0.3249], ["La", 0.8407, 0.1915, 0.1859], ["Si", 0.4034, 0.4559, 0.0596], ["O", 0.304, 0.1519, 0.2689], ["La", 0.5636, 0.754, 0.7978], ["O", 0.5685, 0.2467, 0.4136], ["La", 0.8072, 0.9772, 0.5599], ["O", 0.6169, 0.1525, 0.1282], ["La", 0.4237, 0.0608, 0.6371], ["O", 0.1153, 0.6147, 0.2104], ["O", 0.4337, 0.939, 0.7797], ["La", 0.328, 0.6954, 0.194], ["O", 0.3194, 0.3443, 0.4241], ["O", 0.4615, 0.7887, 0.9972], ["O", 0.2267, 0.2001, 0.0581], ["O", 0.7591, 0.0932, 0.7401], ["O", 0.7835, 0.2008, 0.525], ["O", 0.1986, 0.8256, 0.7722], ["Si", 0.6774, 0.2038, 0.7719], ["O", 0.1752, 0.8789, 0.5394], ["O", 0.3662, 0.9758, 0.4553], ["O", 0.9508, 0.1831, 0.3594], ["Si", 0.0956, 0.1445, 0.0523], ["Si", 0.7502, 0.4623, 0.7701], ["La", 0.7711, 0.6404, 0.5091], ["O", 0.8193, 0.8169, 0.1889], ["O", 0.2318, 0.846, 0.3211], ["O", 0.5331, 0.6701, 0.36], ["O", 0.9257, 0.5471, 0.3743], ["Si", 0.8486, 0.6454, 0.9356]]}, "structure_after_r2scan": {"lattice_angstrom": [[11.584, 0.043, 0.113], [0.043, 11.198, -0.074], [0.113, -0.074, 11.516]], "sites_fractional": [["O", 0.181, 0.0447, 0.6931], ["La", 0.0259, 0.7876, 0.1568], ["La", 0.1144, 0.0512, 0.3597], ["La", 0.2036, 0.6437, 0.8643], ["O", 0.1029, 0.4688, 0.8727], ["O", 0.2016, 0.4295, 0.6104], ["O", 0.8699, 0.7649, 0.8403], ["La", 0.064, 0.4511, 0.0659], ["La", 0.6431, 0.6915, 0.1707], ["Si", 0.6487, 0.1064, 0.995], ["O", 0.6087, 0.9661, 0.9877], ["O", 0.7139, 0.5429, 0.286], ["La", 0.4944, 0.0798, 0.2885], ["Si", 0.2905, 0.8547, 0.4547], ["O", 0.7621, 0.3269, 0.7901], ["O", 0.606, 0.1723, 0.8738], ["O", 0.0041, 0.0685, 0.5529], ["O", 0.4072, 0.0093, 0.0952], ["Si", 0.1476, 0.9022, 0.6775], ["O", 0.8053, 0.3536, 0.3582], ["Si", 0.5098, 0.9131, 0.0767], ["La", 0.0117, 0.4398, 0.6995], ["O", 0.7893, 0.1079, 0.988], ["O", 0.3932, 0.6265, 0.806], ["O", 0.0349, 0.6582, 0.7058], ["Si", 0.2712, 0.3153, 0.5545], ["O", 0.1087, 0.042, 0.9417], ["Si", 0.8385, 0.4761, 0.2858], ["O", 0.1982, 0.7878, 0.0254], ["La", 0.1424, 0.4947, 0.3807], ["O", 0.1568, 0.3438, 0.2328], ["O", 0.2799, 0.5208, 0.0454], ["Si", 0.8921, 0.2753, 0.4394], ["O", 0.5743, 0.7358, 0.6082], ["O", 0.5545, 0.8858, 0.2065], ["O", 0.0359, 0.2231, 0.7291], ["O", 0.3622, 0.7476, 0.5129], ["La", 0.2924, 0.9488, 0.934], ["O", 0.843, 0.5275, 0.8567], ["O", 0.3632, 0.2593, 0.644], ["O", 0.4498, 0.3941, 0.943], ["O", 0.4832, 0.5407, 0.1393], ["Si", 0.0948, 0.1435, 0.6274], ["O", 0.616, 0.0547, 0.5189], ["O", 0.8815, 0.42, 0.1628], ["O", 0.7505, 0.8299, 0.398], ["La", 0.4447, 0.4348, 0.7478], ["O", 0.0086, 0.8947, 0.7153], ["O", 0.7124, 0.6798, 0.9785], ["La", 0.9362, 0.0905, 0.8534], ["O", 0.9819, 0.3522, 0.5092], ["O", 0.0675, 0.041, 0.1635], ["Si", 0.6451, 0.1966, 0.5154], ["O", 0.9942, 0.2217, 0.0328], ["O", 0.1793, 0.2032, 0.531], ["O", 0.8483, 0.7782, 0.6144], ["O", 0.9506, 0.9114, 0.3371], ["O", 0.4676, 0.5331, 0.5541], ["O", 0.6058, 0.2403, 0.6523], ["La", 0.4753, 0.4531, 0.351], ["O", 0.7596, 0.034, 0.2883], ["O", 0.6228, 0.5276, 0.7815], ["O", 0.9484, 0.6468, 0.0198], ["O", 0.3798, 0.3395, 0.1624], ["O", 0.8047, 0.4992, 0.6378], ["Si", 0.8156, 0.9013, 0.2923], ["Si", 0.4841, 0.673, 0.5194], ["Si", 0.2648, 0.259, 0.1918], ["Si", 0.9405, 0.7624, 0.7161], ["O", 0.3136, 0.5691, 0.3314], ["La", 0.8304, 0.198, 0.1784], ["Si", 0.4023, 0.4483, 0.0624], ["O", 0.2967, 0.1508, 0.2765], ["La", 0.5503, 0.7419, 0.8199], ["O", 0.5729, 0.2551, 0.4141], ["La", 0.8197, 0.9758, 0.538], ["O", 0.6154, 0.1645, 0.1204], ["La", 0.4357, 0.0536, 0.6404], ["O", 0.1135, 0.6162, 0.2065], ["O", 0.4428, 0.9376, 0.7894], ["La", 0.3126, 0.6907, 0.1785], ["O", 0.3165, 0.35, 0.428], ["O", 0.465, 0.7896, 0.0189], ["O", 0.2205, 0.1992, 0.0672], ["O", 0.772, 0.0929, 0.7291], ["O", 0.7873, 0.2055, 0.514], ["O", 0.22, 0.8317, 0.7691], ["Si", 0.6896, 0.2054, 0.763], ["O", 0.1726, 0.871, 0.5407], ["O", 0.364, 0.9785, 0.4616], ["O", 0.9527, 0.184, 0.3466], ["Si", 0.0983, 0.1277, 0.0571], ["Si", 0.749, 0.4734, 0.764], ["La", 0.7482, 0.6422, 0.4887], ["O", 0.8176, 0.8194, 0.1754], ["O", 0.2375, 0.8428, 0.3265], ["O", 0.5471, 0.6627, 0.391], ["O", 0.9212, 0.5588, 0.3631], ["Si", 0.8423, 0.6549, 0.9319]]}, "run_times": ["r²SCAN and HSE06 on the channel's crystal in our DFT code (8 atoms): 322 s on 16 vCPUs (Intel Xeon).", "melt, quench and vibrations of the glass with PET-MAD, 6 runs (99 atoms): 2,179 to 2,580 s each on 4 vCPUs (AMD EPYC).", "r²SCAN relaxation of the glass in our DFT code, 6 runs (99 atoms): 121 to 336 s each on 16 vCPUs (AMD EPYC, Intel Xeon).", "levels of the glass in our DFT code, once with HSE06 and twice with dielectric-dependent PBE0, 6 runs (99 atoms): 197 to 767 s each on 16 vCPUs (AMD EPYC, Intel Xeon).", "melt and quench of the insulator on the channel with PET-MAD, 10 runs (243 atoms): 858 to 1,588 s each on 16 vCPUs (AMD EPYC, Intel Xeon).", "r²SCAN relaxation of the stack in our DFT code, 10 runs (243 atoms): 388 to 1,106 s each on 16 vCPUs (AMD EPYC, Intel Xeon)."]}